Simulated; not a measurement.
{"formula": "Gd3CuGeS7", "space_group": "P6_3", "property": "band gap and magnetic moments under pressure", "method": {"name": "r²SCAN, from cells of slightly less and more volume with the shape and atoms relaxed, at 0 K", "program": "dft", "known_error": "In our tests of r²SCAN on nine mostly stiff crystals without moments, the gap's dE/d ln V was on average 1.0 eV from the measured one and its dE/dP 7 meV per GPa, though a soft crystal's error per GPa can be many times that, and those tests say nothing of a magnet's slopes."}, "notes": ["The remaining notes are on the crystal's structure and ground state.", "The gap in r²SCAN is typically 20 to 30% too narrow, by our tests.", "r²SCAN can choose the wrong magnetic order, or give one to a crystal that really has none."], "caution": "Some of these results are doubtful; see the notes after them.", "values": {"gap_slope_with_pressure_meV_per_GPa": null, "gap_slope_with_log_volume_eV": null, "least_direct_gap_slope_with_log_volume_eV": -1.07, "log_moment_slope_with_log_volume": 0.01, "hydrostatic_bulk_modulus_GPa": 67.2}, "structure": {"cell": {"a": 9.96, "c": 5.824}, "sites": [["Gd", "6c", 0.1315, 0.3573, 0], ["Cu", "2a", 0, 0, 0.0496], ["Ge", "2b", "1/3", "2/3", 0.417], ["S", "2b", "1/3", "2/3", 0.7921], ["S", "6c", 0.0961, 0.2555, 0.533], ["S", "6c", 0.1008, 0.58, 0.2601]], "relaxed_in": "r²SCAN", "starting_structure": "a calculated one from the Materials Project"}, "ground_state": {"method": "r²SCAN", "program": "dft", "energy_above_hull_meV_per_atom": 0, "band_gap_eV": 1.97, "magnetic_order": "ferrimagnetic", "kind_of_order_is_decided_in_this_method": false}, "notes_on_the_results": {"notes": ["With 2% less and more volume (steps of 0.02 in ln V), and the shape and atoms relaxed, in the same magnetic order, the pressure changes by +1.44 and −1.25 GPa, which is a bulk modulus of 67.2 GPa. Each 1% of volume changes a by 0.23% and c by 0.55%.", "The r²SCAN gap changes by −14 meV when squeezed and by −19 meV when stretched. Those make no single slope. The squeezed side alone gives a dE/d ln V of 0.68 eV and the stretched side −0.97, and neither counts as a result.", "The least direct gap changes by +20 meV when squeezed and by −22 meV when stretched, so its dE/d ln V is −1.07 eV and its dE/dP is 15.9 meV per GPa.", "The integral of the spin density's size, which is 1.79 μB per atom, changes by −0.03% when squeezed and by +0.03% when stretched, so d ln m/d ln V is 0.01. The net moment doesn't change.", "The remaining notes are on the crystal's structure and ground state.", "The magnetic order is undecided, since the lowest states are too close to rank with confidence."]}, "run_times": {"this_property": ["r²SCAN relaxation in a fixed cell, 9 runs (24 atoms, 112 k-points, spin-polarised): from 89 s (1 step) to 4.0 min (5 steps) on 16 vCPUs (AMD EPYC), summing to 25 min.", "r²SCAN single point with band energies, 3 runs (24 atoms, 112 k-points, bands at 74 k-points, spin-polarised): 93 s to 2.2 min each on 16 vCPUs (AMD EPYC), summing to 5.6 min.", "Together these used 8.3 vCPU-hours."]}}